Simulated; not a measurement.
{"formula": "RuSbTe", "space_group": "Pmn2_1", "property": "phonon spectrum", "method": {"name": "harmonic phonons by finite displacements in r²SCAN", "program": "Our DFT code for the forces and phonopy 4.13 for the interpolation, with our own scripts for the force constants and sums", "known_error": "In our tests of r²SCAN, 11 of 136 crystals with a measured structure had an imaginary mode, and in 7 crystals whose lowest mode was at 20i to 73i cm⁻¹, VASP's lay within 9 cm⁻¹ of it."}, "notes": ["The force constants are from frozen waves at 8 distinct wavevectors, on a superlattice that is at least 7 Å across.", "The electrons are smeared by 0.15 eV, which weakens any anomaly that comes from the Fermi surface.", "The zone's boundary is listed only where a wave doubles the cell.", "In a metal an imaginary mode can depend on the functional: in our test on a compound without moments, one of about 70i cm⁻¹ in r²SCAN was a real 75 in PBEsol.", "The k-points can move a metal's low modes far: in our tests a denser mesh raised one by half in one metal, and made a large imaginary one real in another.", "The dispersion's lines are in the reciprocal axes of the conventional cell, and run from Γ up to the wave that doubles the primitive cell. A point with * is interpolated, which is least sure for the lowest branches, and can make a real mode imaginary. On a superlattice under 10 Å across, a low mode with * can be off by half or more, as one was in our test of HfVGe.", "A negative frequency is an imaginary one.", "Wavevectors q are in the reciprocal axes of the conventional cell.", "The values leave out spin–orbit coupling."], "caution": "Some of these results are doubtful; see the notes after them.", "structure": {"cell": {"a": 3.675, "b": 6.573, "c": 5.613}, "sites": [["Ru", "2a", 0, 0.2466, 0], ["Sb", "2a", 0, 0.6041, 0.2054], ["Te", "2a", 0, 0.883, 0.802]], "relaxed_in": "r²SCAN", "starting_structure": "a calculated one from the Open Quantum Materials Database"}, "values": {"has_imaginary_modes": true, "most_imaginary_frequency_cm-1": -202, "most_imaginary_at": "q = (1/2, 1/2, 0)", "highest_frequency_cm-1": 226, "optical_frequencies_at_gamma_cm-1": [106, 112, 116, 128, 131, 157, 175, 177, 179, 186, 191, 194, 199, 208, 215], "frequencies_at_zone_boundary_cm-1": {"q = (1/2, 1/2, 0)": [-202, -202, 95, 95, 134, 134, 151, 151, 154, 154, 173, 173, 179, 179, 201, 201, 217, 217], "q = (1/2, 0, 1/2)": [-200, -200, 82, 82, 127, 127, 154, 154, 157, 157, 170, 170, 183, 183, 191, 191, 218, 218], "q = (1/2, 1/2, 1/2)": [-175, -175, 102, 102, 110, 110, 138, 138, 161, 161, 173, 173, 195, 195, 198, 198, 212, 212], "q = (1/2, 0, 0)": [-174, -174, 89, 89, 134, 134, 137, 137, 155, 155, 168, 168, 190, 190, 203, 203, 218, 218], "q = (0, 1/2, 0)": [63, 66, 75, 79, 120, 123, 128, 129, 142, 143, 173, 181, 182, 189, 203, 204, 222, 223], "q = (0, 0, 1/2)": [81, 81, 87, 87, 123, 123, 124, 124, 131, 131, 183, 183, 183, 183, 200, 200, 220, 220], "q = (0, 1/2, 1/2)": [85, 85, 93, 93, 102, 102, 122, 122, 151, 151, 178, 178, 180, 180, 205, 205, 226, 226]}, "dispersion_cm-1": {"(ζ, 0, 0)": {"ζ = 0": [0, 0, 0, 106, 112, 116, 128, 131, 157, 175, 177, 179, 186, 191, 194, 199, 208, 215], "ζ = 1/8*": [-26, 30, 41, 101, 114, 119, 128, 129, 150, 151, 157, 178, 189, 193, 200, 206, 210, 216], "ζ = 1/4*": [-100, -70, 55, 75, 121, 125, 127, 134, 140, 146, 158, 177, 190, 191, 203, 208, 214, 218], "ζ = 3/8*": [-156, -150, 75, 92, 127, 129, 135, 138, 149, 154, 161, 174, 190, 191, 203, 205, 217, 218], "ζ = 1/2": [-174, -174, 89, 89, 134, 134, 137, 137, 155, 155, 168, 168, 190, 190, 203, 203, 218, 218]}, "(0, ζ, 0)": {"ζ = 0": [0, 0, 0, 106, 112, 116, 128, 131, 157, 175, 177, 179, 186, 191, 194, 199, 208, 215], "ζ = 1/8*": [16, 22, 34, 102, 109, 117, 128, 132, 159, 168, 177, 180, 184, 191, 197, 199, 211, 216], "ζ = 1/4*": [32, 43, 65, 92, 104, 119, 128, 133, 158, 163, 167, 181, 184, 190, 200, 201, 216, 219], "ζ = 3/8*": [49, 62, 80, 84, 105, 120, 129, 136, 147, 150, 171, 182, 182, 189, 202, 203, 220, 222], "ζ = 1/2": [63, 66, 75, 79, 120, 123, 128, 129, 142, 143, 173, 181, 182, 189, 203, 204, 222, 223]}, "(0, 0, ζ)": {"ζ = 0": [0, 0, 0, 106, 112, 116, 128, 131, 157, 175, 177, 179, 186, 191, 194, 199, 208, 215], "ζ = 1/8*": [23, 26, 34, 105, 112, 117, 126, 127, 160, 171, 174, 179, 186, 190, 195, 200, 211, 216], "ζ = 1/4*": [44, 50, 66, 102, 114, 116, 119, 126, 155, 164, 172, 180, 186, 188, 196, 201, 216, 217], "ζ = 3/8*": [64, 71, 92, 94, 109, 119, 121, 124, 142, 148, 179, 181, 185, 186, 198, 201, 219, 219], "ζ = 1/2": [81, 81, 87, 87, 123, 123, 124, 124, 131, 131, 183, 183, 183, 183, 200, 200, 220, 220]}}, "density_of_states": {"bin_width_cm-1": 20, "percent_of_modes": [0, 1, 1, 3, 9, 6, 16, 13, 11, 15, 14, 4], "percent_imaginary": 7.6}, "mean_frequency_cm-1": null, "zero_point_energy_meV_per_atom": null, "vibrational_entropy_J_per_K_mol_atoms": null, "isochoric_heat_capacity_J_per_K_mol_atoms": null}, "ground_state": {"method": "r²SCAN", "program": "our DFT code", "energy_above_hull_meV_per_atom": 92, "magnetic_order": "none"}, "notes_on_the_results": {"notes": ["The imaginary modes weren't calculated again with more k-points, although too few can make one where the bands are steep.", "There are imaginary modes at 4 of the 8 wavevectors that were calculated. The lowest calculated mode is 202i cm⁻¹ at q = (1/2, 1/2, 0). It has 81% of its kinetic energy on Ru, and moves the atoms mostly along a. Ru moves furthest. So the crystal, as calculated, would distort at 0 K, unless zero-point motion prevents it. Heat can make such a structure stable, which harmonic phonons can't show.", "The sums over the modes don't count as values, since they need every mode to be real. With every imaginary mode, which is 7.6% of all, taken as a real one of the same size, the sums over the zone give a mean frequency of 153 cm⁻¹, a zero-point energy of 28.4 meV per atom, and at 298 K an entropy of 34.7 and a heat capacity of 23.8 J/(K·mol of atoms).", "The remaining notes are on the crystal's structure and ground state.", "The crystal lies 92 meV per atom above another structure of this formula, one from our own calculations in space group P2_1/c.", "Another structure of this formula, one from the Materials Project in space group P2_1/c, lies 74 meV per atom below the crystal."]}, "run_times": {"this_property": ["Our DFT code, r²SCAN single point (6 atoms, 720 k-points): 16 s on 4 vCPUs (AMD EPYC).", "Our DFT code, r²SCAN single point, 53 runs: from 10 s (6 atoms, 720 k-points) to 2.2 min (12 atoms, 360 k-points) on 16 vCPUs, summing to 26 min.", "phonopy, phonon spectrum and thermal properties from given force constants (6 atoms): 2 s on 4 vCPUs (AMD EPYC).", "phonopy, phonon density of states from given force constants (6 atoms): 2 s on 4 vCPUs (AMD EPYC).", "phonopy, phonon dispersion from given force constants (6 atoms): 1 s on 4 vCPUs (AMD EPYC).", "Together these used 7.0 vCPU-hours."]}}